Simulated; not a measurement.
{"formula": "Ag2Au3Sb", "space_group": "Cmmm", "property": "orbital make-up of the electronic states", "method": {"name": "r²SCAN, with Löwdin's projections of the states", "program": "our DFT code", "known_error": "In our tests on 61 crystals, our DFT code and VASP agreed within 0.05 eV on a centre and 1 point on a share nine times in ten, but another choice of orbitals often changes a share by 10 to 60% of itself, and typically moves a centre by 0.1 eV, or by 0.3 for an early metal's d and 0.7 for a metal's p."}, "notes": ["Our DFT code projects the states on free atoms' orbitals, made orthogonal by Löwdin's method, and our own script averages over energy, so counts and shares are approximate.", "A shell's centre is the mean energy of the middle 80% of its filled states, over all its element's atoms, and its marks are the means around their 10% and 90% points. Its count includes its share of the bonds, so a formally empty shell has one too.", "Energies are from the Fermi level, and states are counted down to −12 eV, or −17 for Sb 5s and Sb 5p. A shell may have gaps between its marks, so its centre is a mean and needn't be a level. Weight in a distant band can pull a mark far out, and the centre too.", "Densities of states are of both spins, and are converged to about 5%, except beside narrow peaks and in dips. Those at the Fermi level are averaged over about 0.1 eV, so beside a steep edge they take in its tail.", "These states are calculated without spin–orbit coupling, which would split Au 5d and Sb 5p."], "caution": "Some of these results are doubtful; see the notes after them.", "structure": {"cell": {"a": 4.207, "b": 12.994, "c": 4.107}, "sites": [["Ag", "4i", 0, 0.3287, 0], ["Au", "2c", 0.5, 0, 0.5], ["Au", "4j", 0, 0.1721, 0.5], ["Sb", "2a", 0, 0, 0]], "relaxed_in": "r²SCAN", "starting_structure": "a calculated one from the Alexandria database"}, "values": {"filled_shells": {"Ag 4d": {"electrons_per_atom": 9.9, "centre_eV": -4.67, "lower_mark_eV": -6.1, "upper_mark_eV": -3.1}, "Au 5d": {"electrons_per_atom": 9.8, "centre_eV": -4.44, "lower_mark_eV": -6.1, "upper_mark_eV": -2.8}, "Sb 5s": {"electrons_per_atom": 1.9, "centre_eV": -9.39, "lower_mark_eV": -11.4, "upper_mark_eV": -2.3}, "Sb 5p": {"electrons_per_atom": 3.6, "centre_eV": -3.94, "lower_mark_eV": -7.1, "upper_mark_eV": -0.6}}, "states_at_the_fermi_level_per_eV_per_atom": 0.27, "mean_states_per_eV_per_atom_in_ranges_from_the_fermi_level": {"−1.5 to 0 eV": 0.36, "−0.3 to 0 eV": 0.3, "0 to 0.3 eV": 0.26, "0 to 1.5 eV": 0.28}, "shares_at_the_fermi_level_percent": {"Sb 5p": 34, "Au 5d": 15, "Ag 4d": 6, "Sb 5s": 3, "the rest": 43}, "states_at_the_fermi_level_per_eV_per_atom_of_its_element": {"Ag 4d": 0.047, "Au 5d": 0.079, "Sb 5s": 0.045, "Sb 5p": 0.54}}, "ground_state": {"method": "r²SCAN", "program": "our DFT code", "energy_above_hull_meV_per_atom": 87, "magnetic_order": "none"}, "notes_on_the_results": {"notes": ["Within 1.5 eV of the Fermi level the density of states, per eV and atom and averaged over about 0.1 eV, is highest (0.50) at −1.35 eV. It stays above half of that from −1.68 to +1.38 eV, which reaches beyond those 1.5 eV. Within 1.5 eV of the Fermi level it is lowest (0.24) at the upper end of that range.", "The rest of the states lies in shells that aren't named, such as most elements' outer s, or in no orbital, as between the atoms. At the Fermi level it is so large that the named shells are a poor description. Most metals' empty p shells aren't projected on, so their neighbours' counts and shares take in part of that weight."]}, "run_times": {"this_property": ["Our DFT code, r²SCAN single point with density of states (6 atoms, 9×9×9 k-mesh, 16×16×16 k-mesh for the density of states): 43 s on 16 vCPUs (Intel Xeon)."]}}